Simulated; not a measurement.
{"formula": "BaSrNi4V4O16", "space_group": "I-4c2", "property": "relaxed structure and formation energy", "method": {"name": "r²SCAN+U (U = 2.4 eV on Ni and 1 eV on V)", "program": "dft", "known_error": "On oxides and halides with a U in our tests, it missed measured formation enthalpies by 0.03 eV per atom and volumes by 1% on average. Its competing phases and elements may have used any of our builds. Put on one zero, their energies agreed within 0.13 meV per atom in nine of ten, but about one magnetic run in fifty ended in another state."}, "notes": ["A learned potential took the relaxation's first steps, and DFT finished it. No distortion of lower symmetry was looked for, except any that an order of spins or orbitals brings, so the crystal may be unstable against one.", "The hull is built from a list of measured and predicted phases of these elements, in the same method. Most of those were relaxed by a learned potential and then loosely by DFT, which in a few left the potential's cell as it was.", "The energies of the metals with a U, and of O₂, F₂ and Cl₂, each have a shift that is fitted to measured formation enthalpies.", "A label such as Ni1 counts that element's sites, in the structure's order.", "The formation energy is relative to bcc Ba, fcc Sr (ferromagnetic in r²SCAN, unlike the real metal; the moments lower that metal by about 8 meV per Sr atom), Ni's fitted energy, V's fitted energy and O₂'s fitted energy.", "Our list of phases has no other structure of this formula, so none was compared.", "The relaxed crystal is itself among the listed phases, one from the Materials Project.", "In our tests on oxides of divalent Mn or Ni, the gap in r²SCAN with a U was mostly too narrow, by up to 1.8 eV.", "r²SCAN+U can choose the wrong magnetic order, or give one to a crystal that really has none."], "structure": {"cell": {"a": 12.274, "c": 8.327}, "sites": [["Ba", "4b", 0, 0, 0], ["Sr", "4c", 0, 0.5, 0.25], ["Ni", "8e", 0.169, 0.169, 0.25], ["Ni", "8h", 0.168, 0.668, 0], ["V", "16i", 0.0798, 0.2524, 0.8744], ["O", "16i", 0.0023, 0.342, 0.472], ["O", "16i", 0.0029, 0.1645, 0.2748], ["O", "16i", 0.1592, 0.327, 0.7415], ["O", "16i", 0.1591, 0.1766, 0.0068]], "relaxed_in": "r²SCAN+U (U = 2.4 eV on Ni and 1 eV on V)", "before_relaxation": {"source": "a calculated one from the Materials Project", "space_group": "I-4c2", "cell": {"a": 12.237, "c": 8.279}, "sites": [["Ba", "4b", 0, 0, 0], ["Sr", "4c", 0, 0.5, 0.25], ["Ni", "8e", 0.1692, 0.1692, 0.25], ["Ni", "8h", 0.1674, 0.6674, 0], ["V", "16i", 0.08, 0.2525, 0.8745], ["O", "16i", 0.0029, 0.3421, 0.475], ["O", "16i", 0.0039, 0.1649, 0.2719], ["O", "16i", 0.1605, 0.3281, 0.7409], ["O", "16i", 0.161, 0.1757, 0.0072]]}}, "values": {"formation_energy_eV_per_atom": -2.302, "energy_above_hull_meV_per_atom": 0, "band_gap_eV": 3.25, "gap_is_direct": true, "least_direct_gap_eV": 3.25, "density_g_per_cm3": 4.87, "volume_Å3_per_atom": 12.06, "magnetic_order": "antiferromagnetic", "kind_of_order_is_decided_in_this_method": true, "net_moment_μB_per_formula_unit": 0.0, "dimensions_of_bonding": 3, "is_polar": false, "nearest_neighbours_Å": {"V–O": 1.7, "Ni–O": 2.01, "Sr–O": 2.68, "Ba–O": 2.76}, "neighbours": {"Ba": "12 O (4 at 2.76, 4 at 2.92 and 4 at 3.05 Å) [BaO₁₂ cuboctahedron]", "Sr": "12 O (4 at 2.68, 4 at 2.89 and 4 at 3.02 Å) [SrO₁₂ cuboctahedron]", "Ni1 and Ni2": "6 O at 2.01 to 2.13 Å [NiO₆ octahedron, angles 84 to 96°]", "V": "4 O (2 at 1.70 and 2 at 1.74 Å) [VO₄ tetrahedron]", "O1": "1 V at 1.70 Å, 1 Ni at 2.05 Å (V–O–Ni 127°) and 2 Sr at 2.68 and 3.02 Å", "O2": "1 V at 1.70 Å, 1 Ni at 2.05 Å (V–O–Ni 129°) and 2 Ba at 2.76 and 3.05 Å", "O3": "1 V at 1.74 Å, 2 Ni at 2.01 and 2.11 Å and 1 Sr at 2.89 Å", "O4": "1 V at 1.74 Å, 2 Ni at 2.03 and 2.13 Å and 1 Ba at 2.92 Å"}, "shortest_distances_of_other_pairs_Å": {"Ni–Ni": 2.89, "Sr–V": 3.36, "Ni–V": 3.36, "Ba–V": 3.41, "Sr–Ni": 3.58, "V–V": 3.59, "Ba–Ni": 3.6}, "lowest_mixture_of_other_formulas": [{"formula": "BaNi2V2O8", "space_group": "R-3", "share_of_atoms": 0.5, "formation_energy_eV_per_atom": -2.306, "structure_is_from": "the Materials Project"}, {"formula": "SrNi2V2O8", "space_group": "I4_1cd", "share_of_atoms": 0.5, "formation_energy_eV_per_atom": -2.295, "structure_is_from": "the Materials Project"}], "energy_above_that_mixture_meV_per_atom": -1}, "notes_on_the_results": {"notes": ["Through its 12 O, Ba shares faces with 2 Ba and 4 Ni, edges with 4 V, and corners with 4 Ni and 4 V. Through its 12 O, Sr shares faces with 2 Sr and 4 Ni, edges with 4 V, and corners with 4 Ni and 4 V. Through its 6 O, Ni1 shares faces with 2 Ba, edges with 2 Ni, and corners with 2 Sr and 6 V. Through its 6 O, Ni2 shares faces with 2 Sr, edges with 2 Ni, and corners with 2 Ba and 6 V. Through its 4 O, V shares edges with 1 Ba and 1 Sr, and corners with 1 Ba, 1 Sr and 6 Ni.", "Occupations of the d shells' natural orbitals, out of 1 for each spin, with U = 2.4 eV on Ni and 1 eV on V: Ni1, majority 1.00 × 3, 0.99 × 2 and minority 0.99 × 3, 0.14 × 2; Ni2, majority 1.00 × 3, 0.99 × 2 and minority 0.99 × 3, 0.15, 0.13; V, 0.36, 0.35, 0.34, 0.30, 0.28 in both spins.", "The band gap is direct, at Γ. The conduction bands are as low at a point near k = (0.18, 0.18, 0), to within 0.01 eV. Here k is in the reciprocal axes of the conventional cell."]}, "run_times": {"relaxation_and_ground_state": ["The learned potential PET-OMat, first guess at the structure, which DFT may not use (52 atoms): 15 s on 4 vCPUs (AMD EPYC).", "r²SCAN+U single point, 40 runs: from 34 s (52 atoms, 3×3×3 k-mesh, light settings) to 10 min (52 atoms, 3×3×3 k-mesh, spin-polarised, light settings) on 4 vCPUs, summing to 2.1 h.", "r²SCAN+U single point, 2 runs (spin-polarised, light settings): 5 s (52 atoms, 3×3×3 k-mesh) and 6 s (104 atoms, 12 k-points) on one H100 GPU.", "r²SCAN+U single point (52 atoms, 3×3×3 k-mesh, spin-polarised, light settings): 23 s on 16 vCPUs (AMD EPYC).", "r²SCAN+U relaxation (52 atoms, 3×3×3 k-mesh, spin-polarised, 6 steps): 1.8 min on 4 vCPUs (Intel Xeon 6975P-C).", "r²SCAN+U single point with band energies (52 atoms, 81 k-points, bands at 34 k-points, spin-polarised): 8 s on one H100 GPU.", "r²SCAN+U single point with band energies (52 atoms, 81 k-points, bands at 18 k-points, spin-polarised): 1.9 min on 16 vCPUs (AMD EPYC).", "Together these used 9.0 vCPU-hours and 19 s of an H100."]}}